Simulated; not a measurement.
{"formula": "Ti2Ge", "space_group": "Pnma", "property": "vacancy", "of": {"defect": "Ti vacancy", "charge": 0}, "method": {"name": "r²SCAN supercell, relaxed in a fixed cell", "program": "dft", "known_error": "In 25 pure metals the vacancy's energy was 0.3 eV from the measured one on average and up to 1.1 eV off; no alloy or metallic compound was checked, and of magnetic compounds only two oxides, whose O vacancies were 0.3 and 0.9 eV too high."}, "notes": ["An element's sites are numbered in the order in which the structure lists them."], "caution": "Some of these results are doubtful; see the notes after them.", "values": {"formation_energy_with_its_atom_put_in_its_element_eV": null, "element_as": null, "change_of_net_moment_muB": null}, "structure": {"cell": {"a": 5.416, "b": 4.279, "c": 8.23}, "sites": [["Ti", "4c", 0.1069, 0.25, 0.1929], ["Ti", "4c", 0.1547, 0.25, 0.5379], ["Ge", "4c", 0.184, 0.25, 0.864]], "relaxed_in": "r²SCAN", "starting_structure": "a calculated one from the Open Quantum Materials Database"}, "ground_state": {"method": "r²SCAN", "program": "dft", "energy_above_hull_meV_per_atom": 68, "magnetic_order": "antiferromagnetic", "kind_of_order_is_decided_in_this_method": false}, "notes_on_the_results": {"notes": ["Those differ slightly, which adds to the error of any difference between the runs, and can by itself fail a check.", "Its energy isn't settled. It changes the moments of atoms over 5.0 Å away by up to 0.9 μB, so the supercell has left the crystal's magnetic state. In a supercell of 48 atoms that repeats every 9.9 Å, the calculation gave 1.87 eV for the vacancy on Ti2, against ω-Ti (space group P6/mmm, lower in r²SCAN than its usual form). The cell's net moment changed by 6.10 μB. A lone vacancy's energy in this crystal may be very different, so nothing here counts as a value. A learned potential (PET-OMat) gave DFT its first guess.", "The remaining notes are on the crystal's structure and ground state.", "The crystal lies 68 meV per atom above another structure of this formula, one from Alexandria in space group P-62m.", "The magnetic order is undecided, since the lowest states are too close to rank with confidence. DFT often gives a metal weak moments that the real one lacks, so this one's may not be real."]}, "run_times": {"this_property": ["The learned potential PET-OMat, relaxations of a supercell with a vacancy (47 atoms, 2 defect positions): 24 s on 16 vCPUs (AMD EPYC).", "r²SCAN relaxation in a fixed cell, 2 runs (47 atoms, 3×3×3 k-mesh, spin-polarised): 3.3 min (5 steps) and 5.8 min (6 steps) on 16 vCPUs.", "r²SCAN single point, 4 runs (spin-polarised): from 32 s (12 atoms, 864 k-points) to 11 min (47 atoms, 6×6×6 k-mesh) on 16 vCPUs, summing to 16 min.", "r²SCAN single point (12 atoms, 108 k-points, spin-polarised): 64 s on 4 vCPUs (Intel Xeon).", "r²SCAN relaxation in a fixed cell (48 atoms, 3×3×3 k-mesh, spin-polarised, 4 steps): 19 min on 16 vCPUs (Intel Xeon).", "Together these used 12 vCPU-hours.", "Its runs, timed or not, include those on the perfect crystal, but not any shared ones behind its element's energy."]}}